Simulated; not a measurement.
{"formula": "Rb2MgZnP2", "space_group": "Ibam", "property": "band gap", "method": {"name": "HSE06, without phonons or spin–orbit coupling, but for the values that name the coupling", "program": "dft", "known_error": "In our tests on 150 semiconductors to which it gave 1 to 4 eV, HSE06 missed the measured gap by 0.3 eV on average, and was up to about 1 eV too narrow in ionic ones."}, "notes": ["Coordinates of k are in the reciprocal axes of the conventional cell."], "values": {"band_gap_eV": 1.81, "gap_type": "indirect", "valence_top_at": "zone-boundary point k = (0, 1, 0)", "conduction_bottom_at": "Γ", "least_direct_gap_eV": 1.88, "least_direct_gap_at": "Γ", "band_gap_with_spin_orbit_eV": 1.8}, "structure": {"cell": {"a": 6.13, "b": 15.796, "c": 6.173}, "sites": [["Rb", "8j", 0.2449, 0.322, 0], ["Mg", "4a", 0, 0, 0.25], ["Zn", "4b", 0.5, 0, 0.25], ["P", "8j", 0.2393, 0.5865, 0]], "relaxed_in": "r²SCAN+rVV10", "starting_structure": "a calculated one from the Alexandria database"}, "ground_state": {"method": "r²SCAN+rVV10", "program": "dft", "energy_above_hull_meV_per_atom": 25, "band_gap_eV": 1.38, "magnetic_order": "none"}, "notes_on_the_results": {"notes": ["The gap with spin–orbit coupling is HSE06's, less the 0.01 eV that the coupling takes from the gap in r²SCAN on this structure."]}, "run_times": {"this_property": ["HSE06 single point with band energies (12 atoms, 64 k-points, bands at 1 k-point): 14 s on 16 vCPUs (Intel Xeon).", "r²SCAN single point, 2 runs (12 atoms): 5 s (32 k-points) and 23 s (144 k-points) on 4 vCPUs.", "r²SCAN single point with band energies, 4 runs (12 atoms, 32 k-points): from 6 s (bands at 10 k-points) to 18 s (bands at 60 k-points) on 4 vCPUs, summing to 40 s.", "r²SCAN+SOC single point with band energies (12 atoms, 32 k-points, with a search for the band edges over many further k-points): 16 s on 16 vCPUs (AMD EPYC).", "Together these used 13 vCPU-minutes.", "Of these, the runs added for a study of the band edges with spin–orbit coupling (methods run: r²SCAN, r²SCAN+SOC) used 8.8 vCPU-minutes.", "A calculation may also rest on runs that weren't added for it."]}}